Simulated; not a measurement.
{"formula": "MgHgI2", "space_group": "R-3m", "property": "spin–orbit splittings at the band edges", "method": {"name": "r²SCAN with spin–orbit coupling", "program": "dft", "known_error": "In our tests on 11 semiconductors with no atom heavier than tellurium, r²SCAN's split-off energies were typically 5% under the measured ones (in Carrier and Wei, arXiv:cond-mat/0403409), while its gaps are usually too narrow, and its spin splittings have had only one test against measurement (Sakano et al., arXiv:1205.3005)."}, "notes": ["The bands, and so the gap, were made self-consistent with spin–orbit coupling, with no atom moved.", "The crystal has an inversion, which with time reversal keeps every level twofold, so no band's spins are split.", "Coordinates of k are in the reciprocal axes of the conventional cell.", "The remaining notes are on the crystal's structure and ground state.", "The gap of a halide in r²SCAN+rVV10 is typically 25 to 35% too narrow, by our tests."], "caution": "The crystal's structure or ground state is in some doubt; see the notes after the results.", "structure": {"cell": {"a": 4.091, "c": 33.206}, "sites": [["Mg", "3a", 0, 0, 0], ["Hg", "3b", 0, 0, 0.5], ["I", "6c", 0, 0, 0.3843]], "relaxed_in": "r²SCAN+rVV10", "starting_structure": "a calculated one from the Alexandria database"}, "values": {"r²SCAN_gap_without_the_coupling_eV": 2.93, "r²SCAN_gap_with_the_coupling_eV": 2.86, "valence_top_at": "near k = (0.32, 0.33, 1.08)", "conduction_bottom_at": "zone-boundary point k = (0.5, 0, 0.5)", "valence_spin_splitting_meV": 0, "valence_spin_splitting_coefficient_α_eV_Å": 0, "conduction_spin_splitting_meV": 0, "conduction_spin_splitting_coefficient_α_eV_Å": 0}, "ground_state": {"method": "r²SCAN+rVV10", "program": "dft", "energy_above_hull_meV_per_atom": 129, "magnetic_order": "none"}, "notes_on_the_results": {"notes": ["Without the coupling, neither edge is a threefold level that lies clear of the other bands, so no split-off energy is given.", "The remaining notes are on the crystal's structure and ground state.", "The crystal's strongest bonds, judged by their lengths, formed layers before its relaxation, and now form a three-dimensional network."]}, "run_times": {"this_property": ["r²SCAN single point, 2 runs (4 atoms): 6 s (100 k-points) and 8 s (338 k-points) on 4 vCPUs (Intel Xeon).", "r²SCAN single point with band energies, 2 runs (4 atoms, 100 k-points): 7 s (bands at 25 k-points) and 12 s (bands at 61 k-points) on 4 vCPUs (Intel Xeon).", "r²SCAN+SOC single point with band energies (4 atoms, 100 k-points, with a search for the band edges over many further k-points): 8 s on 16 vCPUs (Intel Xeon).", "Together these used 4.3 vCPU-minutes."]}}